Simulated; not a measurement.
{"step": "Ir(Me-amd)(CO)* → Ir(CO)* + Me-amd*", "abbreviations": {"Me-amd": "N,N'-dimethylacetamidinate, C4H9N2"}, "face": "IrSi(011)", "about": "Part of a network of reactions for the thermal atomic layer deposition of IrSi on itself. The slab was cut from the crystal at rev-vdW-DF2's lattice (a = 5.556, b = 3.295, c = 6.265 Å), and is 7.4 Å thick, with its lowest 50% of atoms held and Si outermost. In rev-vdW-DF2 it had the lowest surface energy, by only 1 to 3%, of 38 endings of 9 low-index faces that aren't polar, each in its smallest cell, at chemical potentials midway between those of the film's equilibria with its two neighbouring solids. In rev-vdW-DF2's tests of this slab with Cl, CO and an adatom, a finer k-mesh than the energies' moved an energy of adsorption by up to 0.03 eV (1.6%), and more held layers by 0.07 eV (4.1%), where the percentages are of those energies' mean size.", "method": "Plane-wave PAW DFT in our DFT code. rev-vdW-DF2 made the structures and vibrations, from starts that learned potentials proposed, and r²SCAN+rVV10, optB88-vdW and RPBE are single points on those structures. optB88-vdW is close kin to rev-vdW-DF2, so their agreement shows little, and RPBE has no dispersion, so it binds large fragments too weakly. A star marks what is adsorbed. Each fragment is alone in its cell on a clean face, where a film that grows is crowded and rough. Energies are electronic, with no zero-point energy unless they say so. The slab is Ir48Si48, with its lowest 48 atoms held, in a cell of 1.57 nm² by 25 Å, with a dipole correction. Its k-mesh is 2×2 shifted for structures and 2×2 shifted for energies, which are extrapolated from a Gaussian smearing of 0.2 eV. Each energy had a search for lower electronic states. rev-vdW-DF2's also tested for a magnet, and the other methods have spin only where it found one. Wavenumbers are with the slab held still, so by the reduced mass the stretch of a bond to one of its atoms is too low, by up to about half where that atom is much the lighter. Reactants and products are each at their lowest found, and apart, from runs that aren't among those timed here. Atoms count as bonded within 1.22 times the sum of their covalent radii plus 0.1 Å, and hollows of different stacking aren't told apart.", "search": "The learned potential PET-MAD began 32 scans, and refined the lowest, which it also tried at 24 other places. Another learned potential climbed from 32 copies of the lowest tops. DFT tried 3 of the lowest paths, and a lower one may exist. Moves between sites and conformers are taken to be faster than the step. One calculator jumped between all these structures, which is the likely cause of any warning on its trajectory's energy.", "known_errors": ["Against 15 barriers of small molecules on Ru, Rh, Ir and NiAl, derived from measurements (three are those of functionals that match molecular beams, one of them RPBE), the mean absolute error was 0.41 eV (46% of the mean size) in rev-vdW-DF2, 0.50 (55%) in r²SCAN+rVV10, 0.35 (39%) in optB88-vdW and 0.16 (18%) in RPBE. On average rev-vdW-DF2 put the 7 from the gas 0.56 eV (77%) too low, the 5 splittings on the surface 0.29 eV (31%) too low and the 3 recombinations 0.28 eV (22%) too high. In rev-vdW-DF2, 29 differences between them of over 0.2 eV (0.87 on average) were 58% off, and 86% had the right sign. So rev-vdW-DF2 missed our pass mark (0.2 eV and 25%, with differences under 50% off and 85% right in sign). RPBE met it. Trends between faces are barely tested. No measured case had a halogen, a precursor or a large ligand, or was on Mo or a silicide.", "In all 26 whole reactions that were checked against tabulated enthalpies (of metal halides, carbonyls and RuO₄), all four methods put the way from the gaseous precursor to the film too far uphill, by a mean 1.6 to 1.9 eV a molecule (47% to 57% of the mean size). Their spread doesn't show this error, and how it's shared among the steps is unknown.", "A random 162 steps were searched again on PET-MAD alone, about three times as hard and from another seed. In rev-vdW-DF2 its top was over 0.1 eV lower (about 14% of a typical barrier) in 24, and that much higher in 11. Only 10 of the lower ones were converged saddles that lead to the products, and those were at most 0.5 eV lower.", "As a test of the program alone, VASP made r²SCAN+rVV10 single points on the same structures for 1099 steps of smaller fragments without spin. Its barriers differed from our DFT code's by a mean 0.004 eV (0.6% of their mean size), and by at most 0.03."], "outcome": "The top is a saddle that was converged on DFT's forces, with a negative curvature along its mode. DFT relaxations from its two sides gave the structures before and after it. Those could stop at 0.05 eV/Å, so either may be a shelf and no true minimum.", "top_above_the_reactants_eV": {"rev-vdW-DF2": 0.54, "r²SCAN+rVV10": 0.63, "optB88-vdW": 0.48, "RPBE": 0.64, "range": "0.16 eV, 28% of their mean size (0.15 eV without RPBE)"}, "reaction_energy_eV": {"rev-vdW-DF2": -0.07, "r²SCAN+rVV10": -0.09, "optB88-vdW": -0.09, "RPBE": -0.3, "range": "0.23 eV, 167% of their mean size (0.02 eV without RPBE)", "signs": "agree"}, "rates": {"about": "By transition-state theory, at kT/h over the highest in free energy of the top and the two sides, with no tunnelling, diffusion or count of equivalent paths. Where two fragments meet, a constant is per site, and is to be multiplied by both coverages. The adsorbate's atoms vibrate harmonically on a rigid slab, with imaginary modes and those under 50 cm⁻¹ raised to that, which understates the entropy of what is loosely bound.", "°C": [200, 300, 400], "forward": {"rev-vdW-DF2_zero_point_change_to_the_top_eV": 0.0, "rev-vdW-DF2_prefactor_over_the_top_at_300_°C_per_s": "1.4e+12", "log10_rate_constant_per_s": {"rev-vdW-DF2": [6.4, 7.4, 8.1], "r²SCAN+rVV10": [5.5, 6.7, 7.5], "optB88-vdW": [7.0, 7.9, 8.6], "RPBE": [5.4, 6.5, 7.4], "range": [1.6, 1.4, 1.2], "range_without_RPBE": [1.5, 1.2, 1.1]}}, "backward": {"rev-vdW-DF2_zero_point_change_to_the_top_eV": -0.02, "rev-vdW-DF2_prefactor_over_the_top_at_300_°C_per_s": "2.4e+12", "log10_rate_constant_per_s": {"rev-vdW-DF2": [6.1, 7.2, 8.0], "r²SCAN+rVV10": [5.0, 6.3, 7.2], "optB88-vdW": [6.5, 7.6, 8.3], "RPBE": [2.5, 4.3, 5.5], "range": [4.0, 3.3, 2.8], "range_without_RPBE": [1.5, 1.3, 1.1]}}}, "in_rev-vdW-DF2": {"apart": {"Ir(Me-amd)(CO)*": "Ir to 3 Ir and 2 Si; N to 1 Si", "Ir(CO)*": "Ir to 4 Ir and 2 Si", "Me-amd*": "N to 1 Si (×2)"}, "along_the_path": {"before": {"eV_against_the_top_on_the_structures_mesh": -0.19, "parting_Ir1–N6_Å": 2.25, "bonded": "Ir to 4 Ir and 2 Si; N to 1 Ir; N to 1 Si"}, "top": {"eV_against_the_top_on_the_structures_mesh": 0.0, "parting_Ir1–N6_Å": 3.03, "bonded": "Ir to 4 Ir and 2 Si; N to 1 Ir; N to 1 Si"}, "after": {"eV_against_the_top_on_the_structures_mesh": -0.72, "parting_Ir1–N6_Å": 4.08, "bonded": "Ir to 4 Ir and 2 Si; N to 1 Si (×2)"}}, "at_the_top": {"bonds_to_the_slab_Å": {"Ir1–Si(s)": [2.26, 2.53], "Ir1–Ir(s)": [2.7, 2.79, 2.8, 2.82], "N6–Ir(s)": [2.21], "N12–Si(s)": [1.82]}, "own_bonds_Å": {"C2–N6": 1.48, "N6–C7": 1.35, "C7–C8": 1.5, "C7–N12": 1.34, "N12–C13": 1.47, "Ir1–C17": 1.85, "C17–O18": 1.17}, "bader_charge_e": -1.25, "bader_charges_e": {"Ir1": -0.44, "C2": 0.3, "N6": -1.08, "C7": 1.0, "C8": 0.02, "N12": -1.4, "C13": 0.32, "C17": 0.87, "O18": -1.13}, "work_function_eV": {"clean": 4.95, "with_it": 4.17}, "d_band_centre_of_the_bonded_atoms_when_clean_eV": -2.11, "largest_move_of_a_slab_atom_Å": 0.5, "wavenumbers_cm-1": "33i 44 55 63 84 108 116 120 122 154 175 202 237 265 272 305 366 407 434 465 519 520 568 621 824 956 1005 1016 1077 1093 1113 1135 1158 1345 1367 1371 1402 1417 1425 1431 1439 1455 1459 1490 1937 2913 2932 2957 2981 3003 3005 3008 3019 3088", "structure_Å": "Ir1 0.00 0.00 0.88; C2 -2.51 -1.87 2.30; H3 -2.34 -2.62 1.52; H4 -1.58 -1.77 2.87; H5 -3.32 -2.23 2.95; N6 -2.87 -0.59 1.65; C7 -3.20 0.44 2.46; C8 -3.39 0.18 3.93; H9 -2.48 -0.25 4.36; H10 -3.64 1.08 4.48; H11 -4.20 -0.56 4.08; N12 -3.35 1.68 1.97; C13 -3.76 2.80 2.82; H14 -3.82 3.70 2.17; H15 -3.02 3.00 3.61; H16 -4.75 2.64 3.26; C17 0.40 1.11 2.31; O18 0.68 1.79 3.21; Si(s) -0.24 0.03 -1.63; Ir(s) 1.81 1.18 -0.89; Ir(s) -2.45 -0.23 -0.49; Ir(s) -0.46 -2.21 -0.61; Ir(s) -0.78 2.27 -0.54; Si(s) 1.80 -1.27 0.37; Si(s) -3.15 1.97 0.18"}}, "run_times": ["a search for a fragment's poses with the learned potential PET-MAD (114 atoms): 990 s on 16 vCPUs (AMD EPYC).", "a search for a step's saddles with the learned potential PET-MAD (114 atoms): 2,525 s on 16 vCPUs (Intel Xeon).", "rev-vdW-DF2 search for a saddle and its ends in our DFT code, with the learned potential PET-MAD choosing the steps, 2 runs (114 atoms): 732 to 1,561 s each on 16 vCPUs (AMD EPYC, Intel Xeon).", "rev-vdW-DF2 relaxation of a slab in our DFT code (96 atoms): 55 s on 16 vCPUs (AMD EPYC).", "rev-vdW-DF2 single point on a slab in our DFT code, with a search for lower electronic states, 3 runs (96 to 114 atoms): 29 to 288 s each on 16 vCPUs (AMD EPYC).", "r²SCAN+rVV10 single point on a slab in our DFT code, with a search for lower electronic states, 2 runs (96 to 114 atoms): 116 to 160 s each on 16 vCPUs (AMD EPYC).", "optB88-vdW single point on a slab in our DFT code, with a search for lower electronic states, 2 runs (96 to 114 atoms): 31 to 62 s each on 16 vCPUs (AMD EPYC).", "RPBE single point on a slab in our DFT code, with a search for lower electronic states, 2 runs (96 to 114 atoms): 21 to 31 s each on 16 vCPUs (AMD EPYC).", "searches for saddles and their ends with a learned potential, and not DFT (114 atoms): 32 s on one shared H100.", "rev-vdW-DF2 force constants of an adsorbate by finite differences in our DFT code, 3 runs (114 atoms): 923 to 1,691 s each on 16 vCPUs (Intel Xeon)."]}